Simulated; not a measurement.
{"material": "amorphous SiO₂/largely crystalline HfO₂ with an oxide layer of 75% La and 25% Hg", "family": "dipole layers between amorphous silica and largely crystalline hafnia", "design": {"dopant": "La", "codopant": "Hg", "share": 25}, "added_cations_1e14_per_cm2": {"Hg": 1.81, "La": 5.44}, "method": "Learned potentials made this structure. NEP89 quenched the two films, and PET-MAD relaxed them, and then, with every mass set to 25 u, melted the middle of the stack at 5000 K, held it at 3200 K for 4.5 ps, cooled it to 1400 K in 9 ps and then to 100 K, and relaxed it. r²SCAN at 500 eV (PAW, Γ point, dipole correction) then relaxed it for up to 12 steps, towards 0.12 eV/Å. Atoms tagged 0 stayed where the potentials put them, and those tagged 2 moved as one body. The undoped stacks' and crystalline oxides' values were calculated beforehand in the DFT code, with the same PAW files. A threshold shift is the vacuum step of a blank, which is the same stack with a layer of HfO₂, less this stack's.", "check_against_measurements": "This method missed its check: for six elements, differences between mean shifts were 0.32 V off, where 0.25 was allowed and predicting no change gives 0.44. That supports a large change's direction, and not its size. The other quantities are unchecked. No measured shift was compared for Hg.", "limits": "There is no silicon channel, gate metal or fixed charge, and the layer was put at the interface by hand. The potentials have no explicit long-range electrostatics. PET-MAD's energies favour large dipoles more than r²SCAN's do, so it probably exaggerates differences between layers. The slab's free faces can set its gap. The melt's height is fixed by an assumed volume for each oxide, which the added thickness mostly repeats.", "note": "This is one small glass. Its step scatters from glass to glass by 0.6 to 1.2 V, depending on the layer, so only the mean of many is a prediction. A state's shares are as the DFT code divides it among the atoms, and another division would give other shares.", "zero_of_the_shifts": "The blank only adds HfO₂ to HfO₂, which should shift nothing, yet its vacuum step lies 0.26 ± 0.05 V from that of the stack with no layer, for an unknown cause. So the zero of these shifts is unsure by about that much, and those from the blank were mostly more negative than the measured ones.", "threshold_shift_of_all_cells_V": {"mean": -0.756, "standard_error": 0.068, "cells": 102, "mean_from_the_stack_with_no_layer": -0.483}, "r2SCAN": {"vacuum_step_hafnia_less_silica_eV": 0.277, "slab_gap_eV": 2.353, "highest_filled_state_shares": {"Si": 0.0, "O": 0.95, "Hf": 0.05, "La": 0.0, "Hg": 0.0}, "lowest_empty_state_shares": {"Si": 0.03, "O": 0.51, "Hf": 0.03, "La": 0.05, "Hg": 0.39}, "threshold_shift_V": -1.817, "largest_force_left_eV_per_angstrom": 0.081, "dopants": {"Hg": {"effective_coordination_number": 3.47, "oxygen_bond_angstrom": 2.203, "share_of_its_oxygens_on_Si": 0.5, "share_of_its_oxygens_on_Hf": 0.5}, "La": {"effective_coordination_number": 5.92, "oxygen_bond_angstrom": 2.45, "share_of_its_oxygens_on_Si": 0.4, "share_of_its_oxygens_on_Hf": 0.7}}, "Si_O_Si_bridges": 42, "oxygens_on_one_Si": 12, "O_O_bonds": 0}, "structure_from_the_learned_potentials": {"cell_angstrom": [10.5, 10.5, 30.0], "elements": "Si O Si O O O O Si Si Si O Si Si O O O O O Si O O O Si Si O O Si O O Si Si O Si O O O O O Si O O Si O O O O O Si Si O O O O Si Si O O O O O O Si Si O O O O Si O Si O O O Hf Hf O Hf Hf O Hf Hf O O O O O O O O O Hf Hf Hf O O O O O O O Hf Hf Hf Hf O O O O Hf O O O Hf O O Hf O O O O O Hf O O O O O Hf O O O O Hf O Hf Hf Hf Hf O O O O O Hf La La La O O La O La O Hg O La O O O Hg O O O", "tags": "1111100100001101100111010101011000010011100001010010110000011100101110112221112112112111112221111212111212121111121222121121221211121111121112211111111111111111111", "positions_angstrom": [[6.511, 6.853, 9.842], [1.206, 9.263, 11.867], [2.275, 4.851, 11.783], [3.56, 1.117, 12.308], [7.44, 0.236, 10.267], [4.228, 0.771, 6.166], [3.615, 0.023, 8.521], [0.143, 5.164, 9.796], [8.544, 1.323, 6.282], [1.654, 8.799, 6.787], [7.317, 7.693, 6.264], [6.32, 3.353, 6.318], [7.755, 4.397, 10.936], [7.006, 3.144, 10.22], [10.498, 6.438, 8.708], [6.848, 5.729, 10.962], [9.164, 4.605, 10.146], [3.289, 8.769, 6.617], [4.272, 9.977, 7.136], [7.112, 8.202, 10.426], [0.141, 0.971, 12.273], [3.772, 5.728, 16.79], [1.027, 1.058, 5.998], [5.68, 3.072, 9.297], [3.034, 5.487, 8.183], [4.528, 2.214, 10.059], [7.544, 6.204, 6.906], [5.678, 4.196, 18.399], [8.376, 9.32, 8.147], [5.356, 9.491, 16.44], [7.503, 9.462, 11.324], [3.107, 3.1, 7.292], [0.102, 6.146, 7.128], [7.594, 2.522, 5.734], [7.888, 10.376, 5.866], [9.007, 9.352, 11.92], [9.104, 5.886, 6.599], [1.35, 9.315, 8.328], [3.202, 1.913, 10.944], [9.978, 0.043, 9.884], [0.839, 5.46, 11.247], [2.081, 4.222, 7.828], [1.308, 1.248, 7.603], [0.946, 4.78, 6.82], [2.177, 1.953, 5.219], [2.451, 3.252, 11.541], [8.712, 1.345, 7.927], [6.127, 8.334, 13.72], [7.343, 9.203, 6.867], [6.665, 4.953, 6.326], [7.589, 1.682, 14.473], [1.139, 9.95, 5.739], [5.385, 9.366, 14.779], [4.049, 5.722, 9.409], [8.544, 0.18, 9.051], [5.803, 9.532, 7.258], [6.145, 2.661, 7.797], [0.892, 7.412, 6.478], [7.179, 6.339, 8.485], [7.926, 3.994, 12.495], [1.137, 3.998, 9.162], [10.394, 10.058, 11.412], [2.012, 0.276, 8.715], [4.918, 3.121, 5.482], [3.349, 5.632, 10.85], [10.025, 1.533, 5.638], [2.06, 1.083, 10.123], [3.14, 7.203, 16.875], [5.123, 4.559, 9.191], [3.613, 2.255, 5.992], [4.928, 7.078, 9.505], [7.386, 7.683, 14.469], [1.939, 9.756, 22.932], [8.945, 8.085, 24.062], [0.206, 5.648, 22.454], [8.59, 7.298, 18.406], [8.92, 2.779, 21.889], [5.537, 2.358, 17.677], [8.954, 4.659, 22.959], [0.688, 3.047, 15.675], [5.551, 8.023, 20.263], [7.195, 6.84, 24.19], [2.474, 2.558, 14.62], [7.282, 1.178, 21.665], [5.443, 1.693, 23.636], [6.898, 9.172, 16.832], [7.268, 6.347, 20.55], [0.402, 1.074, 15.07], [8.829, 4.508, 18.975], [5.534, 9.929, 19.157], [3.686, 0.358, 23.469], [7.187, 0.357, 23.48], [5.442, 8.094, 24.055], [0.374, 8.992, 20.494], [3.565, 1.141, 21.559], [7.257, 1.388, 17.93], [2.077, 10.237, 18.913], [3.697, 9.28, 24.772], [7.312, 8.986, 20.674], [8.945, 1.689, 23.652], [0.268, 0.428, 19.71], [1.822, 0.988, 13.562], [3.847, 0.424, 19.672], [3.706, 5.652, 22.452], [3.464, 6.175, 20.477], [1.944, 1.693, 23.634], [10.193, 3.988, 14.328], [1.934, 7.186, 22.255], [7.17, 5.586, 18.623], [3.678, 8.905, 20.525], [9.127, 1.922, 19.937], [5.68, 7.014, 18.636], [1.876, 2.77, 21.833], [5.456, 4.666, 22.949], [3.684, 2.019, 18.262], [0.184, 0.355, 23.479], [5.436, 7.185, 22.25], [3.695, 6.838, 24.193], [2.238, 7.562, 15.567], [0.191, 9.275, 24.78], [1.441, 2.543, 19.771], [7.314, 0.408, 19.756], [7.185, 9.278, 24.78], [3.696, 3.687, 21.308], [1.954, 4.663, 22.951], [0.196, 6.834, 24.199], [7.186, 3.72, 21.435], [7.21, 5.65, 22.452], [0.14, 3.765, 21.499], [9.791, 8.902, 16.178], [5.048, 0.576, 16.463], [5.444, 9.758, 22.92], [8.217, 7.73, 16.451], [0.248, 6.44, 20.505], [10.169, 3.189, 18.586], [9.087, 7.942, 20.248], [5.47, 2.746, 21.814], [1.941, 8.088, 24.061], [9.314, 2.994, 16.629], [5.581, 1.848, 19.93], [0.325, 1.149, 21.66], [8.948, 7.182, 22.254], [8.939, 9.752, 22.934], [1.997, 7.736, 20.24], [2.694, 7.87, 13.296], [3.149, 4.401, 18.844], [5.388, 1.275, 14.187], [7.63, 5.783, 16.558], [6.512, 9.557, 12.598], [8.734, 0.615, 16.352], [2.214, 7.349, 18.21], [7.933, 4.11, 15.038], [5.515, 3.174, 15.645], [3.829, 4.508, 14.929], [4.139, 8.559, 16.945], [1.47, 9.77, 16.618], [2.592, 10.001, 14.468], [9.039, 9.939, 19.127], [2.53, 5.366, 13.286], [9.21, 2.377, 12.619], [4.944, 7.44, 13.134], [1.208, 3.992, 17.379], [0.15, 1.162, 17.771]]}, "structure_after_r2SCAN": {"cell_angstrom": [10.5, 10.5, 30.0], "elements": "Si O Si O O O O Si Si Si O Si Si O O O O O Si O O O Si Si O O Si O O Si Si O Si O O O O O Si O O Si O O O O O Si Si O O O O Si Si O O O O O O Si Si O O O O Si O Si O O O Hf Hf O Hf Hf O Hf Hf O O O O O O O O O Hf Hf Hf O O O O O O O Hf Hf Hf Hf O O O O Hf O O O Hf O O Hf O O O O O Hf O O O O O Hf O O O O Hf O Hf Hf Hf Hf O O O O O Hf La La La O O La O La O Hg O La O O O Hg O O O", "tags": "1111100100001101100111010101011000010011100001010010110000011100101110112221112112112111112221111212111212121111121222121121221211121111121112211111111111111111111", "positions_angstrom": [[6.504, 6.874, 9.834], [1.098, 9.237, 11.811], [2.258, 4.916, 11.752], [3.426, 1.166, 12.335], [7.395, 0.26, 10.215], [4.228, 0.771, 6.166], [3.615, 0.023, 8.521], [0.113, 5.151, 9.79], [8.544, 1.323, 6.282], [1.654, 8.799, 6.787], [7.317, 7.693, 6.264], [6.32, 3.353, 6.318], [7.728, 4.403, 10.941], [6.993, 3.147, 10.207], [10.498, 6.438, 8.708], [6.823, 5.743, 10.937], [9.132, 4.604, 10.132], [3.289, 8.769, 6.617], [4.272, 9.977, 7.136], [7.102, 8.225, 10.413], [0.073, 1.028, 12.209], [3.375, 5.754, 16.725], [1.027, 1.058, 5.998], [5.66, 3.054, 9.31], [3.034, 5.487, 8.183], [4.533, 2.154, 10.072], [7.544, 6.204, 6.906], [5.26, 4.241, 18.293], [8.376, 9.32, 8.147], [5.032, 9.511, 16.316], [7.421, 9.513, 11.306], [3.107, 3.1, 7.292], [0.102, 6.146, 7.128], [7.594, 2.522, 5.734], [7.888, 10.376, 5.866], [8.906, 9.451, 11.946], [9.104, 5.886, 6.599], [1.35, 9.315, 8.328], [3.168, 1.937, 10.942], [9.957, 0.032, 9.869], [0.801, 5.467, 11.229], [2.081, 4.222, 7.828], [1.308, 1.248, 7.603], [0.946, 4.78, 6.82], [2.177, 1.953, 5.219], [2.5, 3.339, 11.459], [8.712, 1.345, 7.927], [5.932, 8.367, 13.605], [7.343, 9.203, 6.867], [6.665, 4.953, 6.326], [7.384, 1.733, 14.363], [1.139, 9.95, 5.739], [5.1, 9.352, 14.649], [4.038, 5.742, 9.413], [8.544, 0.18, 9.051], [5.803, 9.532, 7.258], [6.145, 2.661, 7.797], [0.892, 7.412, 6.478], [7.179, 6.339, 8.485], [7.822, 4.018, 12.494], [1.114, 3.992, 9.144], [10.319, 10.09, 11.417], [2.012, 0.276, 8.715], [4.918, 3.121, 5.482], [3.298, 5.749, 10.83], [10.025, 1.533, 5.638], [2.04, 1.104, 10.104], [2.786, 7.239, 16.799], [5.061, 4.527, 9.242], [3.613, 2.255, 5.992], [4.934, 7.086, 9.441], [7.18, 7.729, 14.372], [1.497, 9.847, 22.843], [8.503, 8.175, 23.973], [-0.236, 5.739, 22.365], [8.17, 7.37, 18.342], [8.481, 2.874, 21.809], [5.142, 2.388, 17.608], [8.513, 4.749, 22.87], [0.4, 3.095, 15.695], [5.155, 8.108, 20.184], [6.754, 6.93, 24.101], [2.194, 2.664, 14.644], [6.843, 1.283, 21.578], [5.002, 1.783, 23.547], [6.565, 9.197, 16.736], [6.818, 6.443, 20.459], [0.133, 1.114, 15.019], [8.378, 4.584, 18.905], [5.124, 10.004, 19.072], [3.244, 0.448, 23.38], [6.746, 0.447, 23.392], [5.001, 8.184, 23.966], [-0.055, 9.089, 20.448], [3.142, 1.239, 21.476], [6.868, 1.448, 17.851], [1.662, 10.267, 18.881], [3.256, 9.37, 24.683], [6.905, 9.085, 20.599], [8.504, 1.779, 23.563], [-0.145, 0.512, 19.646], [1.626, 1.087, 13.613], [3.436, 0.488, 19.613], [3.264, 5.742, 22.363], [2.988, 6.253, 20.384], [1.503, 1.783, 23.545], [9.963, 4.039, 14.324], [1.492, 7.276, 22.166], [6.722, 5.667, 18.534], [3.277, 8.986, 20.468], [8.711, 2.01, 19.851], [5.24, 7.086, 18.556], [1.443, 2.865, 21.765], [5.014, 4.756, 22.86], [3.28, 2.005, 18.115], [-0.257, 0.445, 23.39], [4.994, 7.275, 22.161], [3.254, 6.928, 24.104], [1.903, 7.596, 15.474], [-0.251, 9.365, 24.692], [1.061, 2.61, 19.712], [6.901, 0.486, 19.684], [6.743, 9.368, 24.692], [3.269, 3.78, 21.231], [1.513, 4.753, 22.862], [-0.246, 6.924, 24.11], [6.746, 3.816, 21.343], [6.769, 5.74, 22.363], [-0.297, 3.861, 21.394], [9.482, 8.955, 16.166], [4.748, 0.599, 16.325], [5.003, 9.848, 22.831], [7.906, 7.779, 16.388], [-0.187, 6.543, 20.408], [9.754, 3.304, 18.555], [8.68, 8.025, 20.178], [5.038, 2.836, 21.741], [1.5, 8.179, 23.972], [8.972, 3.07, 16.58], [5.147, 1.924, 19.831], [-0.121, 1.247, 21.579], [8.507, 7.272, 22.165], [8.497, 9.843, 22.846], [1.586, 7.852, 20.157], [2.551, 7.964, 13.286], [2.761, 4.453, 18.786], [5.194, 1.292, 14.102], [7.232, 5.853, 16.482], [6.369, 9.618, 12.528], [8.427, 0.664, 16.364], [1.837, 7.488, 18.101], [7.659, 4.193, 14.991], [5.261, 3.209, 15.559], [3.702, 4.552, 14.847], [3.81, 8.586, 16.808], [1.16, 9.79, 16.584], [2.382, 10.076, 14.471], [8.632, 10.035, 19.033], [2.473, 5.418, 13.259], [9.027, 2.294, 12.766], [4.801, 7.468, 12.944], [0.813, 4.111, 17.382], [-0.194, 1.253, 17.701]]}, "run_times": ["melt and quench of 2 cells with the learned potential PET-MAD, 64 runs (163 atoms): 2,840 to 6,545 s each on 4 vCPUs (AMD EPYC, Intel Xeon).", "r²SCAN relaxation, 112 runs (163 atoms): 130 to 1,193 s each on 16 vCPUs (AMD EPYC, Intel Xeon).", "HSE06 single point, 4 runs (163 atoms): 837 to 1,008 s each on 16 vCPUs (Intel Xeon)."]}